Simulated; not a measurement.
{"formula": "Rb3Ce3GeS8", "space_group": "R-3m", "property": "relaxed structure and formation energy", "method": {"name": "r²SCAN+rVV10", "program": "dft", "known_error": "On compounds with a large volume per atom in our tests, it missed measured formation enthalpies by 0.06 eV per atom and volumes by 1.7% on average. Its competing phases and elements may have used any of our builds. Put on one zero, their energies agreed within 0.13 meV per atom in nine of ten, but about one magnetic run in fifty ended in another state."}, "notes": ["A learned potential took the relaxation's first steps, and DFT finished it. No distortion of lower symmetry was looked for, except any that an order of spins or orbitals brings, so the crystal may be unstable against one.", "The hull is built from a list of measured and predicted phases of these elements, in the same method. Most of those were relaxed by a learned potential and then loosely by DFT, which in a few left the potential's cell as it was.", "The states at the Fermi level are averaged over about 0.1 eV.", "A label such as S1 counts that element's sites, in the structure's order.", "The formation energy is relative to bcc Rb, fcc Ce, diamond Ge and orthorhombic S₈.", "Our list of phases has no other structure of this formula, so none was compared.", "r²SCAN leaves the 4f electron of trivalent Ce at the Fermi level, which can make an insulator a metal. A partly filled 4f shell has several states in r²SCAN, and a calculation can end in one that is up to 0.1 eV per atom above the lowest.", "r²SCAN+rVV10 can give a metal moments that are too large, or that the real one lacks, and can choose the wrong order.", "The moment on Ce is the spin alone, without the orbital moment, which opposes the spin and is usually larger."], "caution": "Some of these results are doubtful; see the notes after them.", "values": {"formation_energy_eV_per_atom": -1.709, "energy_above_hull_meV_per_atom": 114, "cohesive_energy_eV_per_atom": 4.66, "band_gap_eV": 0.0, "states_at_fermi_level_per_eV_per_atom": 0.92, "unenhanced_sommerfeld_coefficient_mJ_per_K2_per_mol_of_atoms": 2.17, "density_g_per_cm3": 3.78, "volume_Å3_per_atom": 29.44, "magnetic_order": "ferromagnetic", "kind_of_order_is_decided_in_this_method": false, "net_moment_μB_per_formula_unit": 1.0, "dimensions_of_bonding": 3, "is_polar": false, "nearest_neighbours_Å": {"Ge–S": 2.74, "Ce–S": 2.75, "Rb–S": 3.3}, "neighbours": {"Rb": "6 S (2 at 3.30 and 4 at 3.36 Å) [RbS₆ octahedron, angles 74 to 106°]", "Ce": "6 S (4 at 2.75 and 2 at 2.80 Å) [CeS₆ octahedron, angles 83 to 97°]", "Ge": "6 S at 2.74 Å [GeS₆ octahedron, angles 84 to 96°]", "S1": "3 Ce at 2.80 Å and 3 Rb at 3.30 Å", "S2": "1 Ge at 2.74 Å, 2 Ce at 2.75 Å and 2 Rb at 3.36 Å"}, "lowest_mixture_of_other_formulas": [{"formula": "Rb2GeS3", "space_group": "C2/m", "share_of_atoms": 0.4, "formation_energy_eV_per_atom": -1.125, "structure_is_from": "the Materials Project"}, {"formula": "Ce2S3", "space_group": "Pnma", "share_of_atoms": 0.333, "formation_energy_eV_per_atom": -2.417, "structure_is_from": "the Materials Project"}, {"formula": "RbCeS2", "space_group": "R-3m", "share_of_atoms": 0.267, "formation_energy_eV_per_atom": -2.128, "structure_is_from": "the Materials Project"}], "energy_above_that_mixture_meV_per_atom": 114}, "structure": {"cell": {"a": 8.185, "c": 22.836}, "sites": [["Rb", "9d", 0.5, 0, 0.5], ["Ce", "9e", 0.5, 0, 0], ["Ge", "3a", 0, 0, 0], ["S", "6c", 0, 0, 0.2673], ["S", "18h", 0.1659, 0.8341, 0.0615]], "relaxed_in": "r²SCAN+rVV10", "before_relaxation": {"source": "a calculated one from the Alexandria database", "space_group": "R-3m", "cell": {"a": 8.257, "c": 23.076}, "sites": [["Rb", "9d", 0.5, 0, 0.5], ["Ce", "9e", 0.5, 0, 0], ["Ge", "3a", 0, 0, 0], ["S", "6c", 0, 0, 0.2682], ["S", "18h", 0.1666, 0.8334, 0.0606]]}}, "notes_on_the_results": {"notes": ["Through its 6 S, Ce shares edges with 4 Ce and 2 Ge. Through its 6 S, Ge shares edges with 6 Ce. That count leaves out Rb.", "The magnetic order is undecided, since the lowest states are too close to rank with confidence.", "Any gap is under 0.05 eV. Its Fermi level lies less than 0.1 eV below a gap of about 0.4 eV, with 2 holes between them for every 15 atoms."]}, "run_times": {"relaxation_and_ground_state": ["The learned potential PET-MAD, first guess at the structure, which DFT may not use (15 atoms): 10 s on 4 vCPUs (AMD EPYC).", "r²SCAN+rVV10 single point (15 atoms, 25 k-points, spin-polarised): 4.3 min on 4 vCPUs (Intel Xeon).", "r²SCAN+rVV10 relaxation, 3 runs (spin-polarised): from 14 s (15 atoms, 108 k-points, 5 steps) to 39 s (30 atoms, 108 k-points, 2 steps) on 16 vCPUs, summing to 91 s.", "r²SCAN+rVV10 single point (15 atoms, 108 k-points, light settings): 12 s on 4 vCPUs (Intel Xeon).", "r²SCAN+rVV10 single point, 5 runs (spin-polarised, light settings): from 10 s (15 atoms, 98 k-points) to 71 s (30 atoms, 54 k-points) on 16 vCPUs, summing to 2.5 min.", "r²SCAN+rVV10 single point with band energies, 2 runs (15 atoms, 6×6×6 k-mesh, spin-polarised): 37 s (bands at 67 k-points) and 39 s (bands at 25 k-points) on 16 vCPUs.", "Together these used 1.7 vCPU-hours."]}}